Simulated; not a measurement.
{"material": "YS", "structure_type": "space group Fm-3m", "space_group": "Fm-3m (225)", "method": "Plane-wave PAW DFT, on a perfect, fully ordered crystal. r²SCAN, PBEsol and RPBE each relaxed it at 0 K within its space group, and searched its primitive cell for a lower electronic or magnetic state. Each keeps its own lattice. The main method is r²SCAN, whose lattice and moments any further method takes, with no such search. Spin–orbit coupling is left out unless it's named. The linearised Boltzmann equation was solved with harmonic phonons and their couplings from density-functional perturbation theory. It leaves out thermal expansion, anharmonicity, defects, and scattering by other electrons or by spins. A mean resistivity is that of the mean conductivity. A mean free path is the Fermi surface's ρλ over the resistivity, unless it's weighted by the current.", "lab_check": "This method missed its lab check. At room temperature the main method differed from the measured phonon-limited resistivities of 10 compounds by a factor of 1.6 on average (7 too low). Studies of one compound can differ by 70%. It differed from 16 less certain values, most of which include defects' resistance, by a factor of 1.9 on average (15 too low).", "conventional_cell_by_method": {"r²SCAN": {"a_A": 5.5261}, "PBEsol": {"a_A": 5.4598}, "RPBE": {"a_A": 5.5758}}, "primitive_cell_in_r²SCAN": {"vectors_A": [[0.0, 2.7631, 2.7631], [2.7631, 0.0, 2.7631], [2.7631, 2.7631, 0.0]], "fractional_sites": [["Y", 0.0, 0.0, 0.0], ["S", 0.5, 0.5, 0.5]]}, "doubts": ["Some of these results are doubtful; see the notes after them."], "by_method": {"r²SCAN": {"resistivity_uohm_cm": {"295 K": 23.6, "373 K": 30.2, "673 K": 54.5}, "at_295_K": {"mean_free_path_nm": 4.23, "current_weighted_mean_free_path_nm": 4.3}, "on_the_0_K_Fermi_surface": {"electron_phonon_coupling": 0.712, "transport_coupling": 1.01, "log_mean_phonon_meV": 14.6, "squared_plasma_energy_eV2": 47.5}}, "PBEsol": {"resistivity_uohm_cm": {"295 K": 18.4, "373 K": 23.6, "673 K": 42.9}, "at_295_K": {"mean_free_path_nm": 5.28, "current_weighted_mean_free_path_nm": 5.4}, "on_the_0_K_Fermi_surface": {"electron_phonon_coupling": 0.591, "transport_coupling": 0.808, "log_mean_phonon_meV": 16.0, "squared_plasma_energy_eV2": 48.5}}, "RPBE": {"resistivity_uohm_cm": {"295 K": 30.1, "373 K": 38.4, "673 K": 68.4}, "at_295_K": {"mean_free_path_nm": 3.39, "current_weighted_mean_free_path_nm": 3.46}, "on_the_0_K_Fermi_surface": {"electron_phonon_coupling": 0.815, "transport_coupling": 1.18, "log_mean_phonon_meV": 12.8, "squared_plasma_energy_eV2": 43.4}}, "r²SCAN with spin–orbit coupling": {"resistivity_uohm_cm": {"295 K": 23.7, "373 K": 30.3, "673 K": 54.6}, "at_295_K": {"mean_free_path_nm": 4.22, "current_weighted_mean_free_path_nm": 4.3}, "on_the_0_K_Fermi_surface": {"electron_phonon_coupling": 0.712, "transport_coupling": 1.01, "log_mean_phonon_meV": 14.6, "squared_plasma_energy_eV2": 47.4}}}, "mean_resistivity_at_295_K": {"range_across_methods_as_percent_of_their_mean": 49.0, "over_copper's_in_the_same_functional": {"r²SCAN": 14.3, "PBEsol": 11.3, "RPBE": 16.2, "r²SCAN with spin–orbit coupling": 14.3}}, "convergence_in_r²SCAN_at_295_K": {"meshes": {"electrons": [20, 20, 20], "phonons": [4, 4, 4], "scattering": [20, 20, 20]}, "compared_with": {"electrons": [30, 30, 30], "phonons": [6, 6, 6], "scattering": [28, 28, 28]}, "largest_change_of_the_resistivity_along_an_axis_percent": -0.2}, "notes_on_the_results": {"doubts": ["By 673 K its mean free path is as short as 1.5 nm, or a few atomic spacings, where the Boltzmann equation is unreliable."]}, "run_times": ["r²SCAN relaxation of the crystal, with a search for lower electronic states, in the DFT code (2 atoms): 18 s on 32 vCPUs (Intel Xeon).", "PBEsol relaxation of the crystal, with a search for lower electronic states, in the DFT code (2 atoms): 22 s on 32 vCPUs (AMD EPYC 9755).", "RPBE relaxation of the crystal, with a search for lower electronic states, in the DFT code (2 atoms): 18 s on 32 vCPUs (AMD EPYC 9755).", "r²SCAN phonons and phonon-limited resistivity, in the DFT code, 2 runs (2 atoms): 159 to 406 s each on 32 vCPUs (Intel Xeon).", "PBEsol phonons and phonon-limited resistivity, in the DFT code, 2 runs (2 atoms): 102 to 249 s each on 32 vCPUs (AMD EPYC, Intel Xeon).", "RPBE phonons and phonon-limited resistivity, in the DFT code, 2 runs (2 atoms): 97 to 185 s each on 32 vCPUs (AMD EPYC).", "r²SCAN with spin–orbit coupling phonons and phonon-limited resistivity, in the DFT code, 2 runs (2 atoms): 722 to 1,287 s each on 32 vCPUs (Intel Xeon).", "r²SCAN phonons and phonon-limited resistivity, in the DFT code (2 atoms): 62 s on one H100."]}